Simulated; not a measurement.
{"formula": "Ca3NiSn4", "space_group": "Pmmn", "property": "Bader charges", "method": {"name": "r²SCAN, with Bader's analysis of the density", "program": "our DFT code", "known_error": "In our tests on over 100 crystals, our DFT code's and VASP's mean charges of an element differed by 0.01 e in the median, and by about 0.3 e at most, in perchlorates, where our DFT code's match a calculation with all the electrons."}, "notes": ["Sites are numbered by element in the order of the structure's list, and are given only where an element's atoms differ by 0.05 e or more.", "A Bader charge is not an oxidation state: in a salt it's usually smaller, and in an alloy it also counts how the atoms share the space.", "Our own script averages the atoms' charges, and gives any maximum of the density on a bond between two like atoms of a non-metal or metalloid to those atoms.", "Electrons between the atoms, as in an electride, count as an atom's unless the density has a maximum there.", "The values leave out spin–orbit coupling."], "structure": {"origin_choice": 2, "cell": {"a": 6.02, "b": 11.258, "c": 6.172}, "sites": [["Ca", "2a", 0.25, 0.25, 0.0439], ["Ca", "4e", 0.25, 0.5101, 0.6614], ["Ni", "2b", 0.25, 0.75, 0.8267], ["Sn", "4e", 0.25, 0.6004, 0.1441], ["Sn", "4f", 0.0074, 0.25, 0.5123]], "relaxed_in": "r²SCAN", "starting_structure": "a calculated one from the Alexandria database"}, "values": {"mean_charges_e": {"Ca": 1.34, "Ni": -0.8, "Sn": -0.8}, "charges_of_unlike_sites_e": {"Ca1": 1.39, "Ca2": 1.31, "Sn1": -0.85, "Sn2": -0.76}, "mean_basin_volumes_Å3": {"Ca": 15.7, "Ni": 19.8, "Sn": 35.6}}, "ground_state": {"method": "r²SCAN", "program": "our DFT code", "energy_above_hull_meV_per_atom": 125, "magnetic_order": "none"}, "run_times": {"this_property": ["Our DFT code, r²SCAN single point with Bader charges (16 atoms, 216 k-points): 39 s on 16 vCPUs (Intel Xeon)."]}}